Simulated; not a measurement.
{"formula": "Zr9Mo4P", "space_group": "P6_3/mmc", "property": "relaxed structure and formation energy", "method": {"name": "r²SCAN", "program": "dft", "known_error": "On alloys and other crystals with few anions or none in our tests, it missed measured formation enthalpies by 0.05 eV per atom and volumes by 1.5% on average. Its competing phases and elements may have used any of our builds. Put on one zero, their energies agreed within 0.13 meV per atom in nine of ten, but about one magnetic run in fifty ended in another state."}, "notes": ["A learned potential took the relaxation's first steps, and DFT finished it. No distortion of lower symmetry was looked for, except any that an order of spins or orbitals brings, so the crystal may be unstable against one.", "The hull is built from a list of measured and predicted phases of these elements, in the same method. Most of those were relaxed by a learned potential and then loosely by DFT, which in a few left the potential's cell as it was.", "In our tests the cohesive energies of 22 transition metals missed by 0.4 eV per atom on average, and a compound carries its elements' errors in proportion.", "The states at the Fermi level are averaged over about 0.1 eV.", "A label such as Zr1 counts that element's sites, in the structure's order.", "The formation energy is relative to ω-Zr (lower in r²SCAN than its usual form), bcc Mo and black P (measured enthalpies usually start from red P or else from white P, which lies higher).", "Our list of phases has no other structure of this formula, so none was compared."], "structure": {"cell": {"a": 8.714, "c": 8.702}, "sites": [["Zr", "6h", 0.5379, 0.0758, 0.25], ["Zr", "12k", 0.1979, 0.3958, 0.0464], ["Mo", "2a", 0, 0, 0], ["Mo", "6h", 0.8922, 0.7844, 0.25], ["P", "2c", "1/3", "2/3", 0.25]], "relaxed_in": "r²SCAN", "before_relaxation": {"source": "a guess, made by putting other elements into another crystal's structure, and relaxing or resizing it with learned potentials", "space_group": "P6_3/mmc", "cell": {"a": 8.754, "c": 8.704}, "sites": [["Zr", "6h", 0.5389, 0.0778, 0.25], ["Zr", "12k", 0.198, 0.396, 0.0483], ["Mo", "2a", 0, 0, 0], ["Mo", "6h", 0.8917, 0.7834, 0.25], ["P", "2c", "1/3", "2/3", 0.25]]}}, "values": {"formation_energy_eV_per_atom": -0.293, "energy_above_hull_meV_per_atom": 32, "cohesive_energy_eV_per_atom": 5.8, "band_gap_eV": 0.0, "states_at_fermi_level_per_eV_per_atom": 0.71, "unenhanced_sommerfeld_coefficient_mJ_per_K2_per_mol_of_atoms": 1.67, "density_g_per_cm3": 7.17, "volume_Å3_per_atom": 20.44, "magnetic_order": "none", "dimensions_of_bonding": 3, "is_polar": false, "nearest_neighbours_Å": {"Zr–P": 2.71, "Mo–Mo": 2.72, "Zr–Mo": 2.92}, "neighbours": {"Zr1": "2 Mo at 2.96 Å, 1 P at 3.09 Å and 10 Zr (4 at 3.25, 4 at 3.26 and 2 at 3.37 Å)", "Zr2": "1 P at 2.71 Å, 4 Mo (1 at 2.92, 1 at 3.01 and 2 at 3.14 Å) and 9 Zr at 3.09 to 3.54 Å", "Mo1": "6 Mo at 2.72 Å and 6 Zr at 3.01 Å [icosahedron]", "Mo2": "4 Mo (2 at 2.72 and 2 at 2.82 Å) and 8 Zr (2 at 2.92, 2 at 2.96 and 4 at 3.14 Å) [icosahedron]", "P": "9 Zr (6 at 2.71 and 3 at 3.09 Å)"}, "lowest_mixture_of_other_formulas": [{"formula": "ZrMo2", "space_group": "Fd-3m", "share_of_atoms": 0.429, "formation_energy_eV_per_atom": -0.13, "structure_is_from": "the Materials Project"}, {"formula": "Zr3P", "space_group": "P4_2/n", "share_of_atoms": 0.286, "formation_energy_eV_per_atom": -0.944, "structure_is_from": "the Materials Project"}, {"formula": "Zr", "share_of_atoms": 0.286}], "energy_above_that_mixture_meV_per_atom": 32}, "notes_on_the_results": {"notes": ["The relaxed crystal is itself among the listed phases, one built by analogy with a form of Hf₉Mo₄P.", "No lower state came from starting with parallel or opposed spins."]}, "run_times": {"relaxation_and_ground_state": ["The learned potential PET-MAD, first guess at the structure, which DFT may not use (28 atoms): 12 s on 4 vCPUs (Intel Xeon).", "r²SCAN single point, 2 runs (28 atoms): 27 s (4×4×4 k-mesh, light settings) and 40 s (3×3×3 k-mesh, spin-polarised) on 4 vCPUs (Intel Xeon).", "r²SCAN single point, 11 runs: from 14 s (28 atoms, 4×4×4 k-mesh, spin-polarised, light settings) to 82 s (56 atoms, 32 k-points, spin-polarised, light settings) on 16 vCPUs, summing to 6.5 min.", "r²SCAN relaxation (28 atoms, 5×5×5 k-mesh, 5 steps): 30 s on 16 vCPUs (Intel Xeon).", "r²SCAN single point with band energies (28 atoms, 5×5×5 k-mesh, bands at 58 k-points): 31 s on 16 vCPUs (Intel Xeon).", "Together these used 2.1 vCPU-hours."]}}